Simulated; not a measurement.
{"formula": "La2YPt4Ga3", "space_group": "P-4m2", "property": "Bader charges", "method": {"name": "r²SCAN, with Bader's analysis of the density", "program": "our DFT code", "known_error": "In our tests on over 100 crystals, our DFT code's and VASP's mean charges of an element differed by 0.01 e in the median, and by about 0.3 e at most, in perchlorates, where our DFT code's match a calculation with all the electrons."}, "notes": ["Sites are numbered by element in the order of the structure's list, and are given only where an element's atoms differ by 0.05 e or more.", "A Bader charge is not an oxidation state: in a salt it's usually smaller, and in an alloy it also counts how the atoms share the space.", "Our own script averages the atoms' charges, and gives any maximum of the density on a bond between two like atoms of a non-metal or metalloid to those atoms.", "Electrons between the atoms, as in an electride, count as an atom's unless the density has a maximum there.", "The values leave out spin–orbit coupling."], "values": {"mean_charges_e": {"La": 1.64, "Y": 1.61, "Pt": -1.38, "Ga": 0.22}, "charges_of_unlike_sites_e": {"Pt1": -1.02, "Pt2": -1.05, "Pt3": -1.73, "Ga1": -0.18, "Ga2": 0.42}, "mean_basin_volumes_Å3": {"La": 21.9, "Y": 15.2, "Pt": 25.7, "Ga": 15.8}}, "structure": {"cell": {"a": 4.313, "c": 11.248}, "sites": [["La", "2g", 0, 0.5, 0.2709], ["Y", "1a", 0, 0, 0], ["Pt", "1c", 0.5, 0.5, 0.5], ["Pt", "1d", 0, 0, 0.5], ["Pt", "2g", 0, 0.5, 0.8421], ["Ga", "1b", 0.5, 0.5, 0], ["Ga", "2g", 0, 0.5, 0.6192]], "relaxed_in": "r²SCAN", "starting_structure": "a calculated one from the Alexandria database"}, "ground_state": {"method": "r²SCAN", "program": "our DFT code", "energy_above_hull_meV_per_atom": 77, "magnetic_order": "none"}, "run_times": {"this_property": ["Our DFT code, r²SCAN single point with Bader charges (10 atoms, 384 k-points): 67 s on 4 vCPUs (Intel Xeon)."]}}